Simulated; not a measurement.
{"reaction": "Ba(OiPr)2 → Ba(OH)(OiPr) + propene", "what": "Loss of an alkene from OiPr in diisopropoxobarium, in the gas", "ligands": {"OiPr": "isopropoxo", "OH": "hydroxo"}, "about": "Each species is calculated as one uncharged molecule in vacuum, in its lowest form found, whatever its form in a real solid, liquid or vapour. Molecules are chosen to fill series, and some have never been made.", "series": ["Loss of an alkene from OiPr in M(OiPr)2, in the gas", "Loss of an alkene from X in BaX2, in the gas"], "method": {"program": "The DFT code, in Gaussian basis sets, with all electrons and scalar relativity (X2C).", "structures": "Shapes, conformers and spins were searched with the learned potential OrbMol-v2. The lowest few of each spin were then relaxed in PBE0-D3(BJ), which also gave the harmonic vibrations. That used x2c-TZVPPall on C and H, and the energies' basis on other atoms.", "energies": "Single points on those structures, each with a search for lower electronic states, in x2c-TZVPPall (quadruple zeta from K on) with added diffuse functions, and with no counterpoise correction. Open shells are unrestricted, and so is a singlet where that lowers it. Each species has the spin that is lowest in ωB97M-V, which is the main method. ωB97M(2) is a double hybrid.", "CCSD(T)": "On restricted Hartree–Fock orbitals, in x2c-TZVPPall, plus MP2's change on going to x2c-QZVPPall with added diffuse functions. Hf to Hg instead have cc-pwCVTZ-PP and cc-pwCVQZ-PP, with core potentials. The valence is correlated, with any shells just under it, and the rest is frozen. It isn't extrapolated to a complete basis.", "thermal_terms": "An ideal gas at 1 bar, of rigid rotors with PBE0-D3(BJ)'s unscaled harmonic vibrations. The entropy of modes under about 100 cm⁻¹ is damped by Grimme's formula. Only one conformer counts, so entropies and free energies of floppy molecules are rough. All the methods share these terms, and the spin–orbit shift.", "charges_and_bond_orders": "Intrinsic charges and spin populations come from the DFT code's own form of intrinsic atomic orbitals, and bond orders are Wiberg–Mayer indices in similar orbitals.", "spin_orbit_coupling": "Its shift is that of self-consistent two-component PBE0, in a triple-zeta basis with spin–orbit core potentials on heavy atoms. A light degenerate radical has its first-order lowering instead, and a free F, Cl or Br atom has its hydride's shift plus that lowering (an atom's from the DFT code's built-in PBE atom)."}, "check_against_measurements": "This kind of step is unchecked, as the check had no such case. On 16 measured enthalpies of reductive elimination (of H2, CH4, SiH4 or a halogen, mostly from groups 13 and 14), ωB97M-V is off by a mean of 11 kJ/mol (3.7%), and passes the marks that were set beforehand.", "check_of_the_search": "Of 139 random reactions that were searched again, with 2.5 times the effort and other random starts, 0 of 263 species and 2 of 32 saddles came out over 4 kJ/mol lower. The largest fall in a barrier was 41 kJ/mol (13%). The reaction enthalpies moved by a mean of 0.1 kJ/mol (0.04%). That leaves out 1 whose repeat hadn't ended.", "products_less_reactants": {"enthalpy_at_298_K_kJ_per_mol": {"ωB97M-V": 61.1, "PBE0-D3(BJ)": 73.2, "r²SCAN-D4": 68.2, "ωB97M(2)": 64.1, "CCSD(T)": 60.0}, "agreement": "The 5 values agree on its sign. They span 13 kJ/mol, or 22% of ωB97M-V's.", "its_parts_kJ_per_mol": {"ωB97M-V electronic energy": 71.7, "spin–orbit shift": 0.0, "PBE0-D3(BJ) zero-point energy": -13.1, "heating to 298 K": 2.4}, "PBE0-D3(BJ)_entropy_at_298_K_J_per_mol_K": 178, "ωB97M-V_Gibbs_energy_at_1_bar_kJ_per_mol": {"298 K": 8, "500 K": -31, "700 K": -70}, "D3(BJ)_dispersion's_part_of_PBE0's_value_kJ_per_mol": 10.4}, "barrier": {"path": "One step, in the reactant's spin, in which a hydrogen moves from the alkyl group's second carbon to the ligand's donor atom, whose bond to that group breaks. No other mechanism was searched, and one may be faster.", "search": "It's the lowest found in 40 tries with the learned potential OrbMol-v2, refined in PBE0-D3(BJ). Only the potential's own saddle, which lies close by, was followed downhill to both sides.", "check_against_measurements": "This kind of step is unchecked, as the check had no such case. A check on 9 measured activation energies (of β-hydride elimination from alkyls of B, Al and Ga, and of the decay of SiH4, Si2H6 and GeH4) missed its marks, as only 5 gave a saddle in PBE0. With ωB97M-V added for such saddles, 9 of the same cases give one, and ωB97M-V is off by a mean of 10 kJ/mol (6.3%), and most on Si2H6, whose saddle lies under its products. Its changes between like molecules are 83% off, and too few are clear for a verdict.", "from_the_separate_reactants_to_the_saddle_without_tunnelling": {"enthalpy_at_298_K_kJ_per_mol": {"ωB97M-V": 250.7, "PBE0-D3(BJ)": 249.5, "r²SCAN-D4": 247.5, "ωB97M(2)": 254.9, "CCSD(T)": 253.9}, "agreement": "The 5 values agree on its sign. They span 7 kJ/mol, or 3% of ωB97M-V's.", "its_parts_kJ_per_mol": {"ωB97M-V electronic energy": 268.7, "spin–orbit shift": 0.1, "PBE0-D3(BJ) zero-point energy": -18.3, "heating to 298 K": 0.2}, "PBE0-D3(BJ)_entropy_at_298_K_J_per_mol_K": 2, "ωB97M-V_Gibbs_energy_at_1_bar_kJ_per_mol": {"298 K": 250, "500 K": 250, "700 K": 249}, "D3(BJ)_dispersion's_part_of_PBE0's_value_kJ_per_mol": -0.9}, "saddle_in_PBE0-D3(BJ)": {"imaginary_wavenumber_cm⁻¹": 1086, "breaking": [{"bond": "C–H", "length_Å": 1.641, "order": 0.34}, {"bond": "O–C", "length_Å": 1.514, "order": 0.81}], "forming": [{"bond": "O–H", "length_Å": 1.098, "order": 0.51}], "moving_hydrogen's_intrinsic_charge_e": 0.32, "centre's_intrinsic_charge_e": 1.92, "atoms_Å": "Ba 0.000 0.000 0.000; C 2.291 1.654 3.181; C 1.242 2.398 2.369; C 0.142 2.946 3.266; O 0.703 1.574 1.387; H 1.833 0.803 3.693; H 3.078 1.272 2.527; H 2.751 2.299 3.933; H 1.738 3.257 1.887; H -0.602 3.481 2.672; H 0.540 3.632 4.019; H -0.359 2.123 3.785; C 1.024 -4.235 0.570; C 0.612 -3.375 -0.563; C -0.879 -3.150 -0.716; O 1.273 -2.075 -0.158; H 0.205 -4.619 1.179; H 1.601 -2.703 0.680; H 1.738 -5.018 0.323; H 1.054 -3.635 -1.530; H -1.326 -2.911 0.257; H -1.364 -4.060 -1.070; H -1.138 -2.363 -1.441"}}, "rates": {"method": "Transition-state theory for this one path, with no tunnelling or recrossing. It's capped where the step or its reverse would outrun the collisions of hard spheres 5 Å across. It's the forward rate alone, in the high-pressure limit, so a small molecule at a reactor's pressure can be far slower, and a surface far faster. The rates aren't checked against measurements, and an error of 10 kJ/mol changes one 8-fold at 300 °C. The methods share their entropies, whose error can be tenfold too, and isn't in the spread.", "200 °C": {"log10_of_the_rate_per_s": {"ωB97M-V": -14.6, "PBE0-D3(BJ)": -14.4, "r²SCAN-D4": -14.2, "ωB97M(2)": -15.0, "CCSD(T)": -14.9}, "spread_across_methods_in_powers_of_ten": 0.8, "in_ωB97M-V": {"set_by": "the saddle", "ΔH_kJ_per_mol": 251, "log10_of_the_prefactor_of_exp(−ΔH/RT)_per_s": 13.2}}, "300 °C": {"log10_of_the_rate_per_s": {"ωB97M-V": -9.6, "PBE0-D3(BJ)": -9.5, "r²SCAN-D4": -9.4, "ωB97M(2)": -10.0, "CCSD(T)": -9.9}, "spread_across_methods_in_powers_of_ten": 0.7, "in_ωB97M-V": {"set_by": "the saddle", "ΔH_kJ_per_mol": 251, "log10_of_the_prefactor_of_exp(−ΔH/RT)_per_s": 13.2}}, "400 °C": {"log10_of_the_rate_per_s": {"ωB97M-V": -6.2, "PBE0-D3(BJ)": -6.1, "r²SCAN-D4": -5.9, "ωB97M(2)": -6.5, "CCSD(T)": -6.4}, "spread_across_methods_in_powers_of_ten": 0.6, "in_ωB97M-V": {"set_by": "the saddle", "ΔH_kJ_per_mol": 251, "log10_of_the_prefactor_of_exp(−ΔH/RT)_per_s": 13.3}}}, "species": [{"species": "Ba(OiPr)2", "name": "diisopropoxobarium", "formula": "C6H14BaO2", "spin": "singlet", "starts_relaxed": {"by the learned potential": 32, "by DFT, until clearly higher": 3}, "in_PBE0-D3(BJ)": {"bonds_to_the_centre": [{"ligand": "OiPr", "count": 2, "distances_Å": {"Ba–O": 2.253}, "bond_order": 0.33, "relaxed_force_constant_N_per_m": 175, "ligand's_intrinsic_charge_e": -0.97}], "angles_degrees": {"O–Ba–O": [118]}, "centre's_charge_e": {"intrinsic": 1.94, "Bader": 1.58}, "dipole_moment_D": 5.69, "highest_filled_level_eV": -6.2, "orbital_gap_eV": 5.06, "zero_point_energy_kJ_per_mol": 506.6, "entropy_at_298_K_J_per_mol_K": 505, "strongest_harmonic_infrared_bands_[cm⁻¹,km/mol]": [[1018, 228], [1192, 300], [1211, 208], [2916, 218], [3112, 161]], "atoms_Å": "Ba 0.000 0.000 0.000; C -0.612 0.499 4.125; C -0.165 1.635 3.214; C -1.151 2.794 3.272; O -0.006 1.192 1.912; H -1.582 0.117 3.793; H 0.105 -0.323 4.085; H -0.707 0.823 5.165; H 0.802 2.007 3.600; H -0.819 3.604 2.620; H -1.256 3.188 4.287; H -2.135 2.461 2.929; C -0.502 -3.752 1.879; C -1.141 -3.375 0.548; C -2.659 -3.365 0.663; O -0.674 -2.147 0.110; H -0.835 -4.734 2.226; H -0.764 -3.010 2.639; H 0.585 -3.773 1.783; H -0.870 -4.157 -0.184; H -2.970 -2.624 1.406; H -3.050 -4.340 0.967; H -3.108 -3.098 -0.295"}}, {"species": "Ba(OH)(OiPr)", "name": "hydroxo(isopropoxo)barium", "formula": "C3H8BaO2", "spin": "singlet", "starts_relaxed": {"by the learned potential": 32, "by DFT, until clearly higher": 3}, "in_PBE0-D3(BJ)": {"bonds_to_the_centre": [{"ligand": "OH", "count": 1, "distances_Å": {"Ba–O": 2.251}, "bond_order": 0.35, "relaxed_force_constant_N_per_m": 179, "ligand's_intrinsic_charge_e": -0.98}, {"ligand": "OiPr", "count": 1, "distances_Å": {"Ba–O": 2.26}, "bond_order": 0.32, "relaxed_force_constant_N_per_m": 172, "ligand's_intrinsic_charge_e": -0.97}], "angles_degrees": {"O–Ba–O": [123]}, "centre's_charge_e": {"intrinsic": 1.95, "Bader": 1.6}, "dipole_moment_D": 4.75, "highest_filled_level_eV": -6.21, "orbital_gap_eV": 5.14, "zero_point_energy_kJ_per_mol": 284.2, "entropy_at_298_K_J_per_mol_K": 419, "strongest_harmonic_infrared_bands_[cm⁻¹,km/mol]": [[348, 150], [382, 139], [463, 200], [1203, 291], [3109, 122]], "atoms_Å": "Ba 0.000 0.000 0.000; O -1.124 1.783 -0.789; H -1.773 2.455 -0.987; C -0.730 -3.185 3.112; C -1.641 -2.225 2.356; C -2.395 -1.322 3.323; O -0.916 -1.477 1.445; H -0.202 -3.834 2.410; H 0.014 -2.619 3.679; H -1.291 -3.814 3.809; H -2.392 -2.836 1.824; H -3.052 -0.645 2.773; H -3.003 -1.896 4.027; H -1.685 -0.717 3.896"}}, {"species": "propene", "name": "propene", "formula": "C3H6", "smiles": "C=CC", "spin": "singlet"}], "run_times": ["search over shapes, conformers and spins, with the learned potential OrbMol-v2, 3 runs (9 to 23 atoms): 18 to 59 s each on 4 vCPUs (AMD EPYC).", "PBE0-D3(BJ) relaxations and vibrations, in the DFT code, 2 runs (14 to 23 atoms): 224 to 614 s each on 8 vCPUs (AMD EPYC).", "single points in four functionals, with PBE0's charges and bond orders, in the DFT code, 3 runs (14 to 23 atoms): 85 to 482 s each on 8 vCPUs (AMD EPYC).", "PBE0-D3(BJ) relaxations and vibrations, in the DFT code (9 atoms): 12 s on 4 vCPUs (AMD EPYC).", "single points in four functionals, with PBE0's charges and bond orders, in the DFT code (9 atoms): 27 s on 4 vCPUs (AMD EPYC).", "PBE0 single points without and with spin–orbit coupling, in the DFT code, 2 runs (23 atoms): 10 to 22 s each on 8 vCPUs (AMD EPYC).", "CCSD(T) in a triple-zeta basis, and MP2 in a quadruple-zeta one, in the DFT code, 2 runs (23 atoms): 29 to 30 s each on one H200.", "PBE0 single points without and with spin–orbit coupling, in the DFT code, 2 runs (9 to 14 atoms): 4 to 12 s each on 4 vCPUs (AMD EPYC).", "CCSD(T) in a triple-zeta basis, and MP2 in a quadruple-zeta one, in the DFT code (14 atoms): 116 s on 16 vCPUs (AMD EPYC).", "CCSD(T) in a triple-zeta basis, and MP2 in a quadruple-zeta one, in the DFT code (9 atoms): 7 s on 8 vCPUs (AMD EPYC).", "search for the saddle point, with the learned potential OrbMol-v2 (23 atoms): 857 s on 4 vCPUs (AMD EPYC).", "PBE0-D3(BJ) saddle search and vibrations, in the DFT code (23 atoms): 278 s on 8 vCPUs (AMD EPYC)."]}